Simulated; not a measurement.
{"formula": "Li4HP5O15", "space_group": "P-1", "property": "spin–orbit splittings at the band edges", "method": {"name": "r²SCAN with spin–orbit coupling", "program": "dft", "known_error": "In our tests on 11 semiconductors with no atom heavier than tellurium, r²SCAN's split-off energies were typically 5% under the measured ones (in Carrier and Wei, arXiv:cond-mat/0403409), while its gaps are usually too narrow, and its spin splittings have had only one test against measurement (Sakano et al., arXiv:1205.3005)."}, "notes": ["The bands, and so the gap, were made self-consistent with spin–orbit coupling, with no atom moved.", "The crystal has an inversion, which with time reversal keeps every level twofold, so no band's spins are split.", "Coordinates of k are in the reciprocal axes of the conventional cell.", "The remaining notes are on the crystal's structure and ground state.", "The gap in r²SCAN is typically 20 to 30% too narrow, by our tests."], "values": {"r²SCAN_gap_without_the_coupling_eV": 6.77, "r²SCAN_gap_with_the_coupling_eV": 6.77, "valence_top_at": "near k = (0.33, 0.33, 0.17)", "conduction_bottom_at": "Γ", "valence_spin_splitting_meV": 0, "valence_spin_splitting_coefficient_α_eV_Å": 0, "conduction_spin_splitting_meV": 0, "conduction_spin_splitting_coefficient_α_eV_Å": 0}, "structure": {"cell": {"a": 6.615, "b": 7.258, "c": 11.413, "alpha": 72.49, "beta": 83.66, "gamma": 85.56}, "sites": [["Li", "2i", 0.0738, 0.1033, 0.3239], ["Li", "2i", 0.1131, 0.139, 0.0549], ["Li", "2i", 0.1869, 0.1879, 0.765], ["Li", "2i", 0.2212, 0.211, 0.5126], ["H", "2i", 0.4613, 0.1967, 0.9193], ["P", "2i", 0.1089, 0.5241, 0.1406], ["P", "2i", 0.2091, 0.6232, 0.5498], ["P", "2i", 0.2974, 0.7412, 0.2742], ["P", "2i", 0.3577, 0.7796, 0.9385], ["P", "2i", 0.4294, 0.8442, 0.671], ["O", "2i", 0.0366, 0.7677, 0.5477], ["O", "2i", 0.0648, 0.332, 0.8847], ["O", "2i", 0.0769, 0.3149, 0.1672], ["O", "2i", 0.1308, 0.8938, 0.2451], ["O", "2i", 0.1781, 0.4121, 0.5971], ["O", "2i", 0.1949, 0.9345, 0.9286], ["O", "2i", 0.229, 0.5485, 0.25], ["O", "2i", 0.2593, 0.9939, 0.6567], ["O", "2i", 0.2823, 0.5782, 0.0248], ["O", "2i", 0.3319, 0.6639, 0.4158], ["O", "2i", 0.36, 0.1023, 0.3807], ["O", "2i", 0.3816, 0.6674, 0.6241], ["O", "2i", 0.4324, 0.7299, 0.8161], ["O", "2i", 0.4433, 0.1874, 0.0135], ["O", "2i", 0.4951, 0.2122, 0.7911]], "relaxed_in": "r²SCAN", "starting_structure": "a calculated one from the Materials Project"}, "ground_state": {"method": "r²SCAN", "program": "dft", "energy_above_hull_meV_per_atom": 0, "magnetic_order": "none"}, "notes_on_the_results": {"notes": ["Without the coupling, neither edge is a threefold level that lies clear of the other bands, so no split-off energy is given."]}, "run_times": {"this_property": ["r²SCAN+SOC single point with band energies (50 atoms, 24 k-points, with a search for the band edges over many further k-points): 41 s on 16 vCPUs (AMD EPYC)."]}}